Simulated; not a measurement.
{"formula": "BaPdSc2Se4", "space_group": "Cmcm", "property": "point defect", "of": {"defect": "Se vacancy", "site": ["Se", "4c", 0, 0.4496, 0.25]}, "method": {"name": "HSE06 supercell at one k-point, with the atoms held where r²SCAN left them after a search in PBEsol, and corrected for its size", "program": "VASP 6.6.1, with our DFT code for the band gap and the permittivities, and pydefect 0.10.1 for the correction", "known_error": "Seven anion vacancies' levels were 0.5 eV from measured ones on average."}, "structure": {"cell": {"a": 4.052, "b": 13.58, "c": 13.927}, "sites": [["Ba", "4c", 0, 0.1227, 0.25], ["Pd", "4c", 0, 0.8421, 0.25], ["Sc", "8f", 0, 0.369, 0.0737], ["Se", "4a", 0, 0, 0], ["Se", "4c", 0, 0.4496, 0.25], ["Se", "8f", 0, 0.2639, 0.6009]], "relaxed_in": "r²SCAN", "starting_structure": "a calculated one from the Alexandria database"}, "values": {"host_band_gap_eV": 1.06, "stable_charges": [0], "transition_levels": []}, "ground_state": {"method": "r²SCAN", "program": "our DFT code", "energy_above_hull_meV_per_atom": 101, "magnetic_order": "none"}, "notes_on_the_results": {"notes": ["Charges from +2 to −2 were calculated, in a supercell of 80 atoms whose images lie 12.2 Å apart. There, at one mean-value k-point, away from Γ, VASP relaxed twelve defect structures with PBEsol, and then, with r²SCAN, the best at each charge that the defect held. A relaxation stops, often at its first step in the second functional, once it is predicted to gain under 4 meV more in the first or 8 meV in the second, and that gain is counted. One that runs out of steps may have up to 50 meV left. The size correction (after Kumagai and Oba) uses a static permittivity taken as 20 to 70 by axis. In our DFT code's perturbation theory with r²SCAN a polar vibration is too near zero in frequency to fix the permittivity, and that vibration is taken as real and very soft. Of three sites it is on the one that is lowest at a charge of 0, by 0.78 and 1.64 eV in PBEsol. Its other charges were started only there, and on another site its levels may differ.", "VASP then ran HSE06 on two of the defect's structures and on the perfect cell, with the atoms held. Those are the states that were stable in r²SCAN or might become so, and the hybrid hasn't tested any other charge. The valence-band top is the perfect cell's highest level, moved by r²SCAN's step from its k-point to the true top, and the gap of 1.1 eV is HSE06's by our DFT code.", "The defect is neutral at every Fermi level, with no level found in the gap. No positive state was found to be stable in the gap (though the crossing (+1/0) lies only 0.07 eV inside the valence band). No negative state was found to be stable in the gap.", "Counting from the valence-band top, the study from r²SCAN's energies, in the same gap, has no level in the gap.", "At a charge of 0, its 2 nearest Pd (at first 2.50 Å away) move about 0.8 Å inwards, and its 2 nearest Sc (at first 2.69 Å away) move about 0.05 Å inwards.", "The remaining notes are on the crystal's structure and ground state.", "At its size, the gap in r²SCAN is typically 20 to 40% too narrow, by our tests, and can be under half the real one."]}, "run_times": {"this_property": ["Our DFT code, r²SCAN single point (16 atoms, 24 k-points): 17 s on 4 vCPUs (Intel Xeon).", "Our DFT code, HSE06 single point with band energies (16 atoms, 40 k-points, bands at 3 k-points): 3.4 min on 16 vCPUs (Intel Xeon).", "Our DFT code, r²SCAN single point with band energies (16 atoms, 96 k-points, bands at 4 k-points): 29 s on 4 vCPUs (Intel Xeon).", "Our DFT code, r²SCAN DFPT Γ-point phonons, permittivity and Born charges with their ground state (16 atoms, 96 k-points, further k-points of its own for the field's response): 3.0 min on 16 vCPUs (Intel Xeon).", "Our DFT code, r²SCAN DFPT Γ-point phonons with their ground state (16 atoms, 450 k-points): 9.5 min on 16 vCPUs (Intel Xeon).", "pydefect, finite-size charge corrections, 10 runs: 2 to 3 s each on 4 vCPUs, summing to 24 s.", "Its runs, timed or not, include those on the perfect crystal, and the semilocal search for the defect's structures."]}}